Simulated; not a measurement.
{"formula": "AgCdScBr6", "space_group": "P-31c", "property": "electric field gradients and quadrupole couplings", "method": {"name": "r²SCAN+rVV10", "program": "dft", "known_error": "In our tests on 74 crystals, 83 quadrupole couplings of various elements lay typically 10% from the measured ones, and within 25% four times in five, though small ones can be far off."}, "notes": ["The gradients are for atoms at rest. Vzz is the tensor's principal value of largest size. A coupling is the size of eQVzz/h, for the isotope's tabulated quadrupole moment Q (Stone, IAEA, INDC(NDS)-0833, 2021).", "The remaining notes are on the crystal's structure and ground state.", "r²SCAN+rVV10 puts Cu's and Ag's filled d levels too high, so such a compound's gap is typically 1 to 2 eV too narrow, and can close."], "structure": {"cell": {"a": 6.82, "c": 12.528}, "sites": [["Ag", "2b", 0, 0, 0], ["Cd", "2c", "1/3", "2/3", 0.25], ["Sc", "2d", "2/3", "1/3", 0.25], ["Br", "12i", 0.0128, 0.3546, 0.6266]], "relaxed_in": "r²SCAN+rVV10", "starting_structure": "a calculated one from the Alexandria database"}, "values": {"sites": {"Ag": {"Vzz_1e21_V_per_m2": -0.69, "asymmetry": 0.0}, "Cd": {"Vzz_1e21_V_per_m2": 0.62, "asymmetry": 0.0}, "Sc": {"Vzz_1e21_V_per_m2": -0.103, "asymmetry": 0.0, "isotope": "45Sc", "quadrupole_coupling_size_MHz": 0.55, "highest_NQR_line_MHz": 0.118}, "Br": {"Vzz_1e21_V_per_m2": -18.6, "asymmetry": 0.37, "Vzz_axis": "at 83° to its shortest bond (to Sc)", "isotope": "79Br", "quadrupole_coupling_size_MHz": 139, "highest_NQR_line_MHz": 70.9}}}, "ground_state": {"method": "r²SCAN+rVV10", "program": "dft", "energy_above_hull_meV_per_atom": 29, "magnetic_order": "none"}, "notes_on_the_results": {"notes": ["By Löwdin's projections, Br's p orbital along the axis of Vzz holds 1.92 electrons, and the two across it 1.80 each on average. These counts move charge from anions to cations, so they compare only between sites with like neighbours, and to about 0.03 electron. In our tests an imbalance of under 0.2 electron followed the gradient poorly."]}, "run_times": {"this_property": ["r²SCAN+rVV10 single point with electric field gradients (18 atoms, 75 k-points): 34 s on 4 vCPUs (Intel Xeon).", "r²SCAN+rVV10 single point (18 atoms, 75 k-points): 56 s on 4 vCPUs (Intel Xeon).", "Together these used 6.0 vCPU-minutes."]}}